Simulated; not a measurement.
{"formula": "CaAuSb", "space_group": "P6_3/mmc", "property": "barrier to an atom's migration", "of": {"atom": "Au", "mechanism": "vacancy", "path": "the easiest"}, "method": {"name": "a search for hops in the learned potential PET-MAD, which gave no path to be calculated in r²SCAN", "program": "UPET 0.3.1 and ASE 3.30", "known_error": "For vacancies in eight pure metals in our tests, plain r²SCAN missed measured barriers by 0.12 eV on average."}, "notes": ["Within one search, any second potential only recalculates the energies, with no atom moved, and its figures aren't given here.", "The values leave out spin–orbit coupling.", "The remaining notes are on the crystal's structure and ground state.", "A real form can lie above another if it is made at high pressure or temperature. DFT can also misrank two forms, as r²SCAN puts rutile above anatase, and hcp Co above bcc."], "caution": "The crystal's structure or ground state is in some doubt; see the notes after the results.", "structure": {"cell": {"a": 4.651, "c": 8.211}, "sites": [["Ca", "2a", 0, 0, 0], ["Au", "2c", "1/3", "2/3", 0.25], ["Sb", "2d", "1/3", "2/3", 0.75]], "relaxed_in": "r²SCAN", "starting_structure": "a measured one from the Crystallography Open Database"}, "values": {"barrier_eV": null}, "ground_state": {"method": "r²SCAN", "program": "dft", "energy_above_hull_meV_per_atom": 6, "magnetic_order": "none"}, "notes_on_the_results": {"notes": ["No barrier is given, since the perfect crystal is unstable in the learned potential PET-MAD: relaxed from small random shifts, its atoms end up to 0.2 Å from their sites, and its energy falls by 9 meV per atom, which is too far for the search to follow hops between those sites. That rests on structures that the potential relaxed and DFT didn't.", "The remaining notes are on the crystal's structure and ground state.", "Its volume ends 7% larger than in the measured structure from which it began, which is beyond the usual error.", "The crystal lies 6 meV per atom above another structure of this formula, one from OQMD in space group P6_3mc."]}, "run_times": {"this_property": ["The learned potential PET-MAD, relaxations and nudged elastic bands for a vacancy's hops, unfinished (53 atoms): 16 s on 16 vCPUs (AMD EPYC)."]}}